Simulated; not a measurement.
{"series": "A molecule breaks one of a surface atom's bonds (the etchant: HF; the proton's relay: H₂O; the atom's end groups: (CF₃); the atom's bonds to the solid: 3; the kind of bond: an end group's)", "what_changes": "the surface and its site", "about": "These values are gathered from the members' own records, and the series may have further members that aren't given here. A pair of members is compared in the methods that have both. The methods disagree on it if two put it in opposite orders, each by more than any stated margin, and it's otherwise too close to tell if one is within that margin. Signs are counted likewise. A percentage is null where the mean size is within the margin. Agreement between methods doesn't show that they're right.", "quantities": [{"quantity": "the reaction energy, in eV", "methods_and_checks": [{"for": ["α-cristobalite SiO₂(101) with 4.9 single silanols per nm²; site 1; (*O)₃Si(CF₃); bond to CF₃"], "about": "Plane-wave PAW DFT on slabs in VASP 6.6.1, with no zero-point terms. A learned potential proposed the structures, r²SCAN+rVV10 converged them, and any other method is a single point on those. Where 17 saddles from the same search were set against experiments, mostly for small molecules on silicon and metals, r²SCAN+rVV10's energy from the gas was off by 0.38 eV on average (70% of their mean size), and too low in 16. Against seven measured activation energies of eliminations from silanes, halodisilanes and germanes in the gas, r²SCAN+rVV10 with zero-point terms was off by 0.18 eV on average (8%), and missed our mark on the changes between like reactions (0.28 eV off, or about 100% of their mean size). On those molecules ωB97M-V (7%) and CCSD(T) (5%) met our marks. The highest step of one atom's removal didn't predict the measured activation energies of eight whole etches of Si and SiO₂, and missed our mark. Three of those, all by halogens or their atoms, had a stage for which no path to a stable product was found, and the other five were off by 0.8 eV on average (about 80%). These checks, and any counts of repeated searches, are from calculations in our DFT code, another code. The quickest 26 of 28 steps that were searched afresh in both codes had the same sort of outcome, though in one a search found only a part of the path. Their r²SCAN+rVV10 barriers and other energies differed by a mean 0.018 eV (under 2%), and by at most 0.05 eV but for two reaction energies (0.13 and 0.28 eV), whose searches probably found different products. The other 2 weren't compared. RPBE has no dispersion term, so can put a state that dispersion binds, as it does a large adsorbed molecule, far too high. The methods' agreement is therefore also counted without it."}, {"for": ["β-Si₃N₄(0001) with 6.0 NH₂ and 6.0 NH per nm²; site 1; (*N)₂(*NH)Si(CF₃); bond to CF₃"], "about": "Plane-wave PAW DFT on slabs in VASP 6.6.1, with no zero-point terms. A learned potential proposed the structures, r²SCAN+rVV10 converged them, and any other method is a single point on those. Where 17 saddles from the same search were set against experiments, mostly for small molecules on silicon and metals, r²SCAN+rVV10's energy from the gas was off by 0.38 eV on average (70% of their mean size), and too low in 16. Against seven measured activation energies of eliminations from silanes, halodisilanes and germanes in the gas, r²SCAN+rVV10 with zero-point terms was off by 0.18 eV on average (8%), and missed our mark on the changes between like reactions (0.28 eV off, or about 100% of their mean size). On those molecules ωB97M-V (7%) and CCSD(T) (5%) met our marks. The highest step of one atom's removal didn't predict the measured activation energies of eight whole etches of Si and SiO₂, and missed our mark. Three of those, all by halogens or their atoms, had a stage for which no path to a stable product was found, and the other five were off by 0.8 eV on average (about 80%). These checks, and any counts of repeated searches, are from calculations in our DFT code, another code. The quickest 26 of 28 steps that were searched afresh in both codes had the same sort of outcome, though in one a search found only a part of the path. Their r²SCAN+rVV10 barriers and other energies differed by a mean 0.018 eV (under 2%), and by at most 0.05 eV but for two reaction energies (0.13 and 0.28 eV), whose searches probably found different products. The other 2 weren't compared. RPBE has no dispersion term, so can put a state that dispersion binds, as it does a large adsorbed molecule, far too high. The methods' agreement is therefore also counted without it. A value “on a cluster” is a hybrid's on the slab, corrected to the named method on a cluster that is cut from it, and so isn't independent of that hybrid's."}], "members": [{"member": "α-cristobalite SiO₂(101) with 4.9 single silanols per nm²; site 1; (*O)₃Si(CF₃); bond to CF₃", "r²SCAN+rVV10": -1.81, "HSE06-D3(BJ)": -1.8, "rev-vdW-DF2": -1.69, "RPBE": -1.95}, {"member": "β-Si₃N₄(0001) with 6.0 NH₂ and 6.0 NH per nm²; site 1; (*N)₂(*NH)Si(CF₃); bond to CF₃", "note": "Its own record lists a doubt. In its adsorbed complex a proton is shared or has passed to a base.", "r²SCAN+rVV10": -1.75, "HSE06-D3(BJ)": -1.77, "rev-vdW-DF2": -1.65, "RPBE": -2.05, "ωB97M-V on a cluster": -1.78}], "agreement": {"margin": 0.03, "all methods but RPBE and ωB97M-V on a cluster": {"on_each_member's_sign": {"agree": 2, "disagree": 0}, "on_each_pair's_order": {"agree": 0, "disagree": 0, "too_close_to_tell": 1}}, "all methods": {"on_each_member's_sign": {"agree": 2, "disagree": 0}, "on_each_pair's_order": {"agree": 0, "disagree": 1}}, "HSE06-D3(BJ) against r²SCAN+rVV10": {"on_each_member's_sign": {"agree": 2, "disagree": 0}, "on_each_pair's_order": {"agree": 0, "disagree": 0, "too_close_to_tell": 1}, "mean_difference": -0.005, "mean_absolute_difference_as_percent_of_the_mean_size": 0.8, "mean_absolute_difference_in_changes_between_members_as_percent_of_their_mean_size": 50.0}, "rev-vdW-DF2 against r²SCAN+rVV10": {"on_each_member's_sign": {"agree": 2, "disagree": 0}, "on_each_pair's_order": {"agree": 1, "disagree": 0}, "mean_difference": 0.11, "mean_absolute_difference_as_percent_of_the_mean_size": 6.2, "mean_absolute_difference_in_changes_between_members_as_percent_of_their_mean_size": 33.3}, "RPBE against r²SCAN+rVV10": {"on_each_member's_sign": {"agree": 2, "disagree": 0}, "on_each_pair's_order": {"agree": 0, "disagree": 1}, "mean_difference": -0.22, "mean_absolute_difference_as_percent_of_the_mean_size": 12.4, "mean_absolute_difference_in_changes_between_members_as_percent_of_their_mean_size": 266.7}}}]}